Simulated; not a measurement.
{"formula": "ZrAl3", "space_group": "I4/mmm", "property": "phonon-limited electrical resistivity", "method": {"name": "Harmonic phonons and their coupling to the electrons by linear response in r²SCAN, without spin–orbit coupling, and then the Boltzmann equation, whose result our own script scales to the converged plasma energy", "program": "dft", "known_error": "In our tests it gave 0.35 to 1.6 times the measured resistivities of 37 compounds, and typically 0.85 times."}, "notes": ["The mesh of phonons stands for a supercell 12 Å wide. The electrons' smearing of 0.4 eV, with which the phonons were calculated, can hide a weak charge-density wave. For the sums over the Fermi surface, the phonons and their coupling were interpolated onto a much denser mesh.", "The resistivity that is given without an axis is the inverse of the conductivity's mean over directions, the mean free path is a mean too, and the plasma energy a root mean square.", "In our tests on 20 superconductors, λ in r²SCAN was typically 1.5 times the value inferred from experiment."], "caution": "The crystal's structure or ground state is in some doubt; see the notes after the results.", "values": {"resistivity_300K_microohm_cm": 10, "resistivity_by_axis_300K_microohm_cm": {"a": 8.5, "c": 17}, "resistivity_rise_300K_percent_per_K": 0.4, "resistivity_77K_microohm_cm": 0.92, "resistivity_of_8nm_wire_along_best_of_three_axes_300K_microohm_cm": 28, "current_weighted_mean_free_path_300K_nm": 20, "drude_lifetime_300K_fs": 24, "electronic_thermal_conductivity_by_wiedemann_franz_300K_W_per_m_K": 72, "plasma_energy_eV": 4.5, "plasma_energy_by_axis_eV": {"a": 4.8, "c": 3.5}, "root_mean_square_fermi_speed_1e6_m_per_s": 0.74, "states_of_both_spins_at_fermi_level_per_eV_per_atom": 0.24, "electron_phonon_coupling_lambda": 0.18, "transport_electron_phonon_coupling": 0.2, "phonon_energy_below_which_half_of_the_transport_coupling_lies_meV": 27, "phonon_energy_below_which_half_of_the_resistivity_at_77K_lies_meV": 21}, "measured": ["Measured: resistivity 17 μΩ cm (293 K)."], "structure": {"cell": {"a": 4.001, "c": 17.23}, "sites": [["Zr", "4e", 0, 0, 0.1189], ["Al", "4c", 0, 0.5, 0], ["Al", "4d", 0, 0.5, 0.25], ["Al", "4e", 0, 0, 0.3746]], "relaxed_in": "r²SCAN", "starting_structure": "a measured one from the Crystallography Open Database"}, "ground_state": {"method": "r²SCAN", "program": "dft", "energy_above_hull_meV_per_atom": 0, "magnetic_order": "none"}, "notes_on_the_results": {"notes": ["In μΩ cm, the resistivity is 1207 times the transport coupling, λ_tr, over the square of the plasma energy in eV, times 0.90 for how fully 300 K excites the phonons, and times 0.94 for the rest: the current favours the states that scatter least, and the bands change within kT of the Fermi level. The rise with temperature and the value at 77 K are by Ziman's formula, which at 77 K lay 10 to 80% above the full Boltzmann equation in our tests.", "The wire is a square one along a, the best of three directions at right angles, whose walls scatter every electron diffusely. Wires in other directions may differ: in our two tests on cubic metals, they gave up to 7% more in NiAl, and about twice as much in ReO₃.", "The mean free path isn't scaled to the converged plasma energy, and its convergence with the mesh for the Fermi surface wasn't checked. With an eighth of the points on the mesh for the Fermi surface, the resistivity comes out 1% higher, and changes by up to 2% along single directions, and the wire's differs by under 1%. The full mesh's density of states is within 3% of the converged one. The phonons' own mesh wasn't refined. The phonons were calculated directly at none of the wavevectors that would double the primitive cell, so an instability there could be missed.", "The remaining notes are on the crystal's structure and ground state.", "Only estimates put some other structures of this formula higher, so one may still be lower. They rest on stored DFT results in the DFT code's r²SCAN."]}, "run_times": {"this_property": ["r²SCAN single point, 2 runs (8 atoms): 4 s (64 k-points) and 15 s (576 k-points) on 4 vCPUs.", "r²SCAN relaxation (8 atoms, 243 k-points, 4 steps): 8 s on 4 vCPUs (Intel Xeon 6975P-C).", "r²SCAN DFPT electron–phonon coupling with its ground state, Boltzmann resistivity and Eliashberg equations (8 atoms, 243 k-points, 9-point q-mesh, 4,608-point fine k- and q-mesh): 36 min on 16 vCPUs (Intel Xeon).", "Together these used 9.6 vCPU-hours."]}}